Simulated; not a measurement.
{"formula": "La6ZnAl5", "space_group": "Cmmm", "property": "optical response and colour of a metal", "method": {"name": "r²SCAN", "program": "dft", "known_error": "In our tests on 21 metals, its reflectance near 633 nm missed the measured one by 4 percentage points in the median, but by 19 to 28 in copper, TiN and AuAl₂, and in an earlier test by 38 in VN."}, "notes": ["The spectrum is that of independent particles, without local fields or spin–orbit coupling. The free electrons' damping isn't calculated, but taken as 0.1 eV. The transitions between bands are smeared by 0.1 eV, and their lifetimes, which would smooth peaks and dips, are left out.", "A reflectance is a flat surface's at normal incidence, and the colour is that of its mirror reflection in daylight. They and ε are means over polarisations. The film is free-standing and has that mean ε, and the sunlight is AM1.5G. The sphere is far smaller than the wavelength, and a value for a range is a mean over photon energy. The dip is the lowest clear local minimum from 390 to 750 nm, and its place is only rough.", "r²SCAN misplaces the f levels of La, so the transitions from or to them are unreliable.", "The lowest plasmon is taken as the first energy at which ε₁ rises through zero with an ε₂ under 2, or under 5 if that zero is sharp. The strongest peak of energy loss can lie far higher. Over 8 eV ε₁ often grazes zero, so the plasmon can be many eV wide, and another zero could have counted. Its energy hasn't been tested against measurement."], "structure": {"cell": {"a": 5.387, "b": 16.171, "c": 7.615}, "sites": [["La", "4k", 0, 0, 0.2464], ["La", "8n", 0, 0.3346, 0.2479], ["Zn", "2b", 0.5, 0, 0], ["Al", "2c", 0.5, 0, 0.5], ["Al", "4i", 0, 0.1664, 0], ["Al", "4j", 0, 0.167, 0.5]], "relaxed_in": "r²SCAN", "starting_structure": "a calculated one from the Alexandria database"}, "values": {"unscreened_plasma_energy_of_free_electrons_eV": 2.91, "least_unscreened_plasma_energy_over_polarisations_eV": 2.8, "polarisation_of_plasmon_and_onset": "none, as they are those of the mean ε", "lowest_plasmon_eV": 11.93, "interband_onset_eV": null, "reflectance_percent": {"450 nm": 70, "550 nm": 58, "633 nm": 57, "650 nm": 58}, "permittivity_at_633_nm": {"ε1": -1.8, "ε2": 22}, "dip_in_reflectance": {"wavelength_nm": 600, "reflectance_percent": 55}, "interband_ε2": {"0.5 eV": 12, "0.75 eV": 15, "1 eV": 31, "1.25 eV": 48, "1.5 eV": 41, "2 eV": 22, "3 eV": 9.9, "5 eV": 4.6}, "plasmonic_quality_−ε1/ε2_at_633_nm": 0.08, "colour_CIELAB": {"L*": 81, "a*": 1, "b*": -9, "C*": 9}, "sunlight_absorbed_by_an_opaque_piece_percent": 39, "daylight_through_a_10_nm_film_percent": 17, "width_of_hyperbolic_range_eV": 0.0, "absorption_of_a_small_sphere_in_water_um2_per_um3": {"400 to 700 nm": 13, "700 to 1350 nm": 3.2}, "mean_interband_ε2_from_800_to_2500_nm": 31}, "ground_state": {"method": "r²SCAN", "program": "dft", "energy_above_hull_meV_per_atom": 72, "magnetic_order": "none"}, "notes_on_the_results": {"notes": ["The free electrons' plasma energy is 2.91 eV (2.8 along a, 3.0 along b and 2.9 along c). The mean ε₁ first rises through zero at 0.55 eV, but with an ε₂ of 16 that is too damped to count as a plasmon. The lowest zero that is sharp, or has little loss, is the plasmon at 11.93 eV.", "Up to 8 eV, the mean ε₂ of the transitions between bands has local peaks of 49 at 1.3 eV and 7.4 at 6.1 eV. It is already over 1 at 0.3 eV, the lowest energy that is looked at, so no onset is given. A clear window, in which it stays under 1 just above the plasmon, is looked for only where the plasmon lies under 5 eV.", "Between 0.5 and 5 eV, a small sphere of it in water absorbs with its most prominent peak at 4.32 eV, where its cross-section for each volume is 107 μm² per μm³ and ε is −3.1 + 4.2i for the polarisation that absorbs most. The sphere's plasmon needs ε₁ near −3.5 and a small ε₂.", "From 2.17 eV to 2.24 eV, ε₁ is negative for one polarisation and positive for another. But to count as hyperbolic it has to be larger in size than ε₂ in both, and no such range is 0.05 eV wide. Within that stretch it comes nearest at 2.21 eV, where ε is 0.69 + 25i along a, 0.23 + 25i along b and −0.91 + 26i along c."]}, "run_times": {"this_property": ["r²SCAN single point with independent-particle optics (12 atoms, 200 k-points, 100-point k-mesh for the optics, 211 bands, k·p interpolation between the k-points): 3.7 min on 4 vCPUs (AMD EPYC)."]}}